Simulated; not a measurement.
{"formula": "ZnS", "space_group": "P6_3mc", "property": "point defect", "of": {"defect": "interstitial S"}, "method": {"name": "HSE06 supercell at one k-point, with the atoms held where r²SCAN left them after a search in PBEsol, and corrected for its size", "program": "VASP 6.6.1, with our DFT code for the band gap and the permittivities, and pydefect 0.10.1 for the correction", "known_error": "This sort of defect wasn't checked systematically, but donors' levels deeper than 0.1 eV were 0.3 eV from measured ones on average, and anion vacancies' 0.5 eV."}, "notes": ["Charges from +2 to −2 were calculated, in a supercell of 112 atoms whose images lie 10.1 Å apart. There, at one mean-value k-point, away from Γ, VASP relaxed 20 defect structures with PBEsol, and then, with r²SCAN, the best at each charge that the defect held. A relaxation stops, often at its first step in the second functional, once it is predicted to gain under 4 meV more in the first or 8 meV in the second, and that gain is counted. One that runs out of steps may have up to 50 meV left. The size correction (after Kumagai and Oba) uses a static permittivity of 8.5 to 8.6 by axis.", "Each charge's spin was chosen in PBEsol, at a k-point that splits degenerate levels, so a higher one may be the true one. Only its likeliest places were calculated, so a lower one may have been missed. Only the nearest neighbours are listed, so longer bonds may be left out.", "The remaining notes are on the crystal's structure and ground state.", "The gap in r²SCAN is typically 20 to 30% too narrow, by our tests."], "caution": "Some of these results are doubtful; see the notes after them.", "values": {"host_band_gap_eV": 3.39, "stable_charges": [1, 0, -2], "transition_levels": [{"charges": "+1/0", "above_valence_band_eV": 0.56, "below_conduction_band_eV": 2.82}, {"charges": "0/-2", "above_valence_band_eV": 3.15, "below_conduction_band_eV": 0.24}]}, "structure": {"cell": {"a": 3.81, "c": 24.913}, "sites": [["Zn", "2a", 0, 0, 0], ["Zn", "2b", "1/3", "2/3", 0.1249], ["Zn", "2b", "1/3", "2/3", 0.3751], ["Zn", "2b", "1/3", "2/3", 0.75], ["S", "2a", 0, 0, 0.0937], ["S", "2b", "1/3", "2/3", 0.2186], ["S", "2b", "1/3", "2/3", 0.4688], ["S", "2b", "1/3", "2/3", 0.8438]], "relaxed_in": "r²SCAN", "starting_structure": "a measured one from the Crystallography Open Database"}, "ground_state": {"method": "r²SCAN", "program": "our DFT code", "energy_above_hull_meV_per_atom": 0, "magnetic_order": "none"}, "notes_on_the_results": {"notes": ["VASP then ran HSE06 on five of the defect's structures and on the perfect cell, with the atoms held. Those are the states that were stable in r²SCAN or might become so, and the hybrid hasn't tested any other charge. The valence-band top is the perfect cell's highest level, moved by r²SCAN's step from its k-point to the true top, and the gap of 3.4 eV is HSE06's by our DFT code.", "As the Fermi level rises through the gap, the defect's charge goes from +1 to 0, then −2. (+1/0) lies 0.56 eV above the valence-band top and 2.82 eV below the conduction-band bottom. (0/−2) lies 3.15 eV above the valence-band top and 0.24 eV below the conduction-band bottom. It takes more than one electron at once (negative U), and there the charge −1 lies 0.54 eV higher.", "Counting from the valence-band top, the study from r²SCAN's energies, in the same gap, has (+1/0) at 0.67 eV; (0/−2) at 3.08 eV.", "At a charge of −2, it has 6 Zn at 2.31 to 2.80 Å. At a charge of 0, it has 1 S at 2.03 Å and 2 Zn at 2.26 to 2.32 Å, and one S atom has moved 1.1 Å away from it. At a charge of +1, with one unpaired electron and 72% of the atoms' spin on two S, it has 1 S at 1.98 Å and 1 Zn at 2.32 Å, and one S atom has moved 1.1 Å away from it.", "That near the conduction-band bottom, and at so high a charge, (0/−2) may not lie in the gap at all, given the error of the correction for the cell's size.", "HSE06 often makes so wide a gap too narrow, by a few tenths of an eV or, in the widest, by over 2 eV, so levels may lie further from one edge or both than is given, and one just inside the true gap may be missed.", "Another form of this crystal is 1 meV per atom lower, so this one may be unstable to a distortion that this supercell can't hold."]}, "run_times": {"this_property": ["Our DFT code, r²SCAN single point (16 atoms, 36 k-points): 8 s on 4 vCPUs (Intel Xeon 6975P-C).", "Our DFT code, HSE06 single point (16 atoms, 36 k-points): 28 s on 16 vCPUs (AMD EPYC).", "Our DFT code, r²SCAN single point with band energies (16 atoms, 128 k-points, bands at 4 k-points): 19 s on 4 vCPUs (Intel Xeon 6975P-C).", "Our DFT code, r²SCAN DFPT Γ-point phonons, permittivity and Born charges with their ground state (16 atoms, 98 k-points, further k-points of its own for the field's response): 97 s on 16 vCPUs (AMD EPYC).", "pydefect, finite-size charge corrections, 30 runs: 2 to 18 s each on 4 vCPUs, summing to 2.1 min.", "Its runs, timed or not, include those on the perfect crystal, and the semilocal search for the defect's structures."]}}